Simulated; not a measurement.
{"material": "amorphous Ca₀.₆Er₀.₄O₁.₀₃N₀.₁₁ on 4H-SiC", "family": "amorphous insulators on GaN and silicon carbide", "design": {"channel": "4H-SiC", "host": "Ca", "guest": "Er", "share": 0.4, "nitrogen": 0.1}, "what": "one periodic stack of amorphous Ca₀.₆Er₀.₄O₁.₀₃N₀.₁₁ and 4H-SiC(0001), with two interfaces", "formula": "Ca27Er18C120H24N6O57Si120", "method": "Quenched from the melt with the learned potential PET-MAD, and partly relaxed in r²SCAN (our DFT code) with the channel's inner planes held. The barriers use this stack's line-up, HSE06 edges for the channel, and dielectric-dependent PBE0 edges for the vibrating glass. The channel is two mirrored halves, whose backs are capped with hydrogen and face each other across a gap.", "check_against_measurements": {"summary": "Barriers for holes were compared with 18 photoemission values from three groups, mostly of simple oxides on GaN. A change of insulator within one group's values was 0.63 eV off, against 1.03 eV for predicting no change, but among the metal oxides alone it was hardly better than predicting no change. Barriers for electrons failed the same check (1.6 eV off, no better than no change), and oxynitrides, the interface's own dipole and the other properties are unchecked.", "properties": {"barrier for holes": {"bar": "missed, with an error in a change of 0.63 eV, where 0.5 was allowed and predicting no change gives 1.03", "least_change_taken_as_resolved": "0.65 eV"}}, "failed": {"barrier for electrons": "an error in a change of 1.63 eV, against a bar of 0.50 and 1.60 for predicting no change"}}, "known_limit": "Against 12 measured cases on GaN and SiC, ten of this method's conduction edges were within about 0.8 eV, as often high as low. MgO's was about 3 eV too low, and that of an oxide of Al and Ti 1.5 eV too high. So a change in the barrier for electrons between insulators was no better than predicting none. Where our DFT code holds a lanthanide's 4f shell in the core, it uses pslibrary's PAW files with an added f projector. That projector was set by agreement with VASP, so a repeat in VASP isn't wholly independent.", "caveats": ["The learned potential treated Er as Y. DFT has Er with its 4f shell in the core, so the edges leave out any 4f levels.", "By our own rule, a cell is partly crystallised if its cations' strongest Bragg peak is over half a perfect crystal's. Glassy ones have 0.15 to 0.4 of it, and some lie between.", "The hybrid's gaps of these glasses can miss those of real films by about 2 eV either way. Silica's is 9.9 eV against a measured 8.9 (Afanas'ev and Stesmans, 2000), and MgO's barriers on GaN are 2.3 eV for holes and 0.1 for electrons, against a measured 1.2 and 2.8 (Supardan and colleagues, 2019)."], "quench_ps": 13.8, "partly_crystallised": false, "strongest_bragg_peak_of_the_cations": 0.401, "barriers_ev": {"electrons": -0.179, "holes": 0.761}, "r2scan_gap_at_one_k_point_ev": 1.028, "largest_force_left_ev_angstrom": 0.218, "structure_from_learned_potential": {"lattice_angstrom": [[9.228, 5.328, 0.0], [-9.228, 5.328, 0.0], [0.0, 0.0, 47.715]], "sites_fractional": [["Si", 0.9992, 0.508, 0.5752], ["Si", 0.1739, 0.8394, 0.5752], ["Si", 0.0104, 0.0016, 0.5738], ["Si", 0.1665, 0.3347, 0.5749], ["Si", 0.328, 0.662, 0.5757], ["Si", 0.3365, 0.1748, 0.5748], ["Si", 0.5006, 0.5031, 0.5731], ["Si", 0.6667, 0.8365, 0.5758], ["Si", 0.5011, 0.0038, 0.575], ["Si", 0.6686, 0.3399, 0.5752], ["Si", 0.8354, 0.6711, 0.5755], ["Si", 0.8383, 0.1733, 0.5748], ["C", 0.1678, 0.6703, 0.5613], ["C", 0.3369, 0.0068, 0.5613], ["C", 0.1697, 0.171, 0.5607], ["C", 0.3325, 0.5001, 0.5609], ["C", 0.4988, 0.8338, 0.5624], ["C", 0.5026, 0.3371, 0.5608], ["C", 0.6688, 0.6722, 0.5617], ["C", 0.8374, 0.003, 0.5625], ["C", 0.6695, 0.1706, 0.562], ["C", 0.8329, 0.5043, 0.5611], ["C", 0.0038, 0.8336, 0.561], ["C", 0.0017, 0.3394, 0.5616], ["Si", 0.1667, 0.6673, 0.522], ["Si", 0.3338, 0.0011, 0.5219], ["Si", 0.1673, 0.1674, 0.5216], ["Si", 0.3334, 0.4999, 0.5217], ["Si", 0.4995, 0.8331, 0.5223], ["Si", 0.5004, 0.3341, 0.5215], ["Si", 0.6666, 0.6673, 0.5219], ["Si", 0.8338, 0.0004, 0.5222], ["Si", 0.6672, 0.1675, 0.5221], ["Si", 0.8333, 0.5008, 0.5219], ["Si", 0.0007, 0.8328, 0.5218], ["Si", 0.0002, 0.3346, 0.522], ["C", 0.1667, 0.5, 0.5085], ["C", 0.3333, 0.8333, 0.5085], ["C", 0.1667, 1.0, 0.5085], ["C", 0.3333, 0.3333, 0.5085], ["C", 0.5, 0.6667, 0.5085], ["C", 0.5, 0.1667, 0.5085], ["C", 0.6667, 0.5, 0.5085], ["C", 0.8333, 0.8333, 0.5085], ["C", 0.6667, 1.0, 0.5085], ["C", 0.8333, 0.3333, 0.5085], ["C", 0.0, 0.6667, 0.5085], ["C", 0.0, 0.1667, 0.5085], ["Si", 0.1667, 0.5, 0.4688], ["Si", 0.3333, 0.8333, 0.4688], ["Si", 0.1667, 1.0, 0.4688], ["Si", 0.3333, 0.3333, 0.4688], ["Si", 0.5, 0.6667, 0.4688], ["Si", 0.5, 0.1667, 0.4688], ["Si", 0.6667, 0.5, 0.4688], ["Si", 0.8333, 0.8333, 0.4688], ["Si", 0.6667, 1.0, 0.4688], ["Si", 0.8333, 0.3333, 0.4688], ["Si", 0.0, 0.6667, 0.4688], ["Si", 0.0, 0.1667, 0.4688], ["C", 0.1667, 0.6667, 0.4556], ["C", 0.3333, 0.0, 0.4556], ["C", 0.1667, 0.1667, 0.4556], ["C", 0.3333, 0.5, 0.4556], ["C", 0.5, 0.8333, 0.4556], ["C", 0.5, 0.3333, 0.4556], ["C", 0.6667, 0.6667, 0.4556], ["C", 0.8333, 0.0, 0.4556], ["C", 0.6667, 0.1667, 0.4556], ["C", 0.8333, 0.5, 0.4556], ["C", 0.0, 0.8333, 0.4556], ["C", 0.0, 0.3333, 0.4556], ["Si", 0.1667, 0.6667, 0.416], ["Si", 0.3333, 0.0, 0.416], ["Si", 0.1667, 0.1667, 0.416], ["Si", 0.3333, 0.5, 0.416], ["Si", 0.5, 0.8333, 0.416], ["Si", 0.5, 0.3333, 0.416], ["Si", 0.6667, 0.6667, 0.416], ["Si", 0.8333, 0.0, 0.416], ["Si", 0.6667, 0.1667, 0.416], ["Si", 0.8333, 0.5, 0.416], ["Si", 0.0, 0.8333, 0.416], ["Si", 0.0, 0.3333, 0.416], ["C", 1.0, 0.5, 0.4029], ["C", 0.1667, 0.8333, 0.4029], ["C", 0.0, 0.0, 0.4029], ["C", 0.1667, 0.3333, 0.4029], ["C", 0.3333, 0.6667, 0.4029], ["C", 0.3333, 0.1667, 0.4029], ["C", 0.5, 0.5, 0.4029], ["C", 0.6667, 0.8333, 0.4029], ["C", 0.5, 1.0, 0.4029], ["C", 0.6667, 0.3333, 0.4029], ["C", 0.8333, 0.6667, 0.4029], ["C", 0.8333, 0.1667, 0.4029], ["Si", 1.0, 0.5, 0.3633], ["Si", 0.1667, 0.8333, 0.3633], ["Si", 0.0, 0.0, 0.3633], ["Si", 0.1667, 0.3333, 0.3633], ["Si", 0.3333, 0.6667, 0.3633], ["Si", 0.3333, 0.1667, 0.3633], ["Si", 0.5, 0.5, 0.3633], ["Si", 0.6667, 0.8333, 0.3633], ["Si", 0.5, 1.0, 0.3633], ["Si", 0.6667, 0.3333, 0.3633], ["Si", 0.8333, 0.6667, 0.3633], ["Si", 0.8333, 0.1667, 0.3633], ["C", 0.1667, 0.6667, 0.35], ["C", 0.3333, 0.0, 0.35], ["C", 0.1667, 0.1667, 0.35], ["C", 0.3333, 0.5, 0.35], ["C", 0.5, 0.8333, 0.35], ["C", 0.5, 0.3333, 0.35], ["C", 0.6667, 0.6667, 0.35], ["C", 0.8333, 0.0, 0.35], ["C", 0.6667, 0.1667, 0.35], ["C", 0.8333, 0.5, 0.35], ["C", 0.0, 0.8333, 0.35], ["C", 0.0, 0.3333, 0.35], ["H", 0.1667, 0.6667, 0.3276], ["H", 0.3333, 0.0, 0.3276], ["H", 0.1667, 0.1667, 0.3276], ["H", 0.3333, 0.5, 0.3276], ["H", 0.5, 0.8333, 0.3276], ["H", 0.5, 0.3333, 0.3276], ["H", 0.6667, 0.6667, 0.3276], ["H", 0.8333, 0.0, 0.3276], ["H", 0.6667, 0.1667, 0.3276], ["H", 0.8333, 0.5, 0.3276], ["H", 0.0, 0.8333, 0.3276], ["H", 0.0, 0.3333, 0.3276], ["Si", 0.0051, 0.5018, 0.0004], ["Si", 0.1706, 0.838, 0.0066], ["Si", 0.9934, 0.0046, 0.0006], ["Si", 0.1613, 0.3312, 0.9984], ["Si", 0.341, 0.6752, 0.9974], ["Si", 0.3129, 0.1462, 0.9979], ["Si", 0.4958, 0.4969, 0.9976], ["Si", 0.6671, 0.834, 0.9993], ["Si", 0.5011, 0.0094, 0.0013], ["Si", 0.6689, 0.3376, 0.9976], ["Si", 0.8387, 0.6677, 0.9986], ["Si", 0.8272, 0.1672, 0.0007], ["C", 0.1714, 0.6699, 0.0129], ["C", 0.334, 0.0007, 0.0157], ["C", 0.1615, 0.167, 0.0132], ["C", 0.3314, 0.5019, 0.0111], ["C", 0.5027, 0.8387, 0.0126], ["C", 0.4929, 0.3265, 0.0099], ["C", 0.6677, 0.6646, 0.0114], ["C", 0.8285, 0.0001, 0.014], ["C", 0.6665, 0.1738, 0.0138], ["C", 0.8358, 0.5023, 0.0124], ["C", 0.0006, 0.8372, 0.0126], ["C", 0.9985, 0.3331, 0.0133], ["Si", 0.1682, 0.6668, 0.0533], ["Si", 0.3342, 0.001, 0.0543], ["Si", 0.1661, 0.1676, 0.0525], ["Si", 0.3332, 0.5003, 0.0517], ["Si", 0.5007, 0.834, 0.0523], ["Si", 0.4983, 0.3317, 0.0512], ["Si", 0.6665, 0.6656, 0.0519], ["Si", 0.8323, 0.0002, 0.053], ["Si", 0.6669, 0.1685, 0.0529], ["Si", 0.8328, 0.4996, 0.0523], ["Si", 0.9995, 0.834, 0.0533], ["Si", 0.9997, 0.3328, 0.0526], ["C", 0.1667, 0.5, 0.0658], ["C", 0.3333, 0.8333, 0.0658], ["C", 0.1667, 1.0, 0.0658], ["C", 0.3333, 0.3333, 0.0658], ["C", 0.5, 0.6667, 0.0658], ["C", 0.5, 0.1667, 0.0658], ["C", 0.6667, 0.5, 0.0658], ["C", 0.8333, 0.8333, 0.0658], ["C", 0.6667, 1.0, 0.0658], ["C", 0.8333, 0.3333, 0.0658], ["C", 0.0, 0.6667, 0.0658], ["C", 0.0, 0.1667, 0.0658], ["Si", 0.1667, 0.5, 0.1055], ["Si", 0.3333, 0.8333, 0.1055], ["Si", 0.1667, 1.0, 0.1055], ["Si", 0.3333, 0.3333, 0.1055], ["Si", 0.5, 0.6667, 0.1055], ["Si", 0.5, 0.1667, 0.1055], ["Si", 0.6667, 0.5, 0.1055], ["Si", 0.8333, 0.8333, 0.1055], ["Si", 0.6667, 1.0, 0.1055], ["Si", 0.8333, 0.3333, 0.1055], ["Si", 0.0, 0.6667, 0.1055], ["Si", 0.0, 0.1667, 0.1055], ["C", 0.1667, 0.6667, 0.1188], ["C", 0.3333, 0.0, 0.1188], ["C", 0.1667, 0.1667, 0.1188], ["C", 0.3333, 0.5, 0.1188], ["C", 0.5, 0.8333, 0.1188], ["C", 0.5, 0.3333, 0.1188], ["C", 0.6667, 0.6667, 0.1188], ["C", 0.8333, 0.0, 0.1188], ["C", 0.6667, 0.1667, 0.1188], ["C", 0.8333, 0.5, 0.1188], ["C", 0.0, 0.8333, 0.1188], ["C", 0.0, 0.3333, 0.1188], ["Si", 0.1667, 0.6667, 0.1583], ["Si", 0.3333, 0.0, 0.1583], ["Si", 0.1667, 0.1667, 0.1583], ["Si", 0.3333, 0.5, 0.1583], ["Si", 0.5, 0.8333, 0.1583], ["Si", 0.5, 0.3333, 0.1583], ["Si", 0.6667, 0.6667, 0.1583], ["Si", 0.8333, 0.0, 0.1583], ["Si", 0.6667, 0.1667, 0.1583], ["Si", 0.8333, 0.5, 0.1583], ["Si", 0.0, 0.8333, 0.1583], ["Si", 0.0, 0.3333, 0.1583], ["C", 1.0, 0.5, 0.1714], ["C", 0.1667, 0.8333, 0.1714], ["C", 0.0, 0.0, 0.1714], ["C", 0.1667, 0.3333, 0.1714], ["C", 0.3333, 0.6667, 0.1714], ["C", 0.3333, 0.1667, 0.1714], ["C", 0.5, 0.5, 0.1714], ["C", 0.6667, 0.8333, 0.1714], ["C", 0.5, 1.0, 0.1714], ["C", 0.6667, 0.3333, 0.1714], ["C", 0.8333, 0.6667, 0.1714], ["C", 0.8333, 0.1667, 0.1714], ["Si", 1.0, 0.5, 0.2111], ["Si", 0.1667, 0.8333, 0.2111], ["Si", 0.0, 0.0, 0.2111], ["Si", 0.1667, 0.3333, 0.2111], ["Si", 0.3333, 0.6667, 0.2111], ["Si", 0.3333, 0.1667, 0.2111], ["Si", 0.5, 0.5, 0.2111], ["Si", 0.6667, 0.8333, 0.2111], ["Si", 0.5, 1.0, 0.2111], ["Si", 0.6667, 0.3333, 0.2111], ["Si", 0.8333, 0.6667, 0.2111], ["Si", 0.8333, 0.1667, 0.2111], ["C", 0.1667, 0.6667, 0.2243], ["C", 0.3333, 0.0, 0.2243], ["C", 0.1667, 0.1667, 0.2243], ["C", 0.3333, 0.5, 0.2243], ["C", 0.5, 0.8333, 0.2243], ["C", 0.5, 0.3333, 0.2243], ["C", 0.6667, 0.6667, 0.2243], ["C", 0.8333, 0.0, 0.2243], ["C", 0.6667, 0.1667, 0.2243], ["C", 0.8333, 0.5, 0.2243], ["C", 0.0, 0.8333, 0.2243], ["C", 0.0, 0.3333, 0.2243], ["H", 0.1667, 0.6667, 0.2467], ["H", 0.3333, 0.0, 0.2467], ["H", 0.1667, 0.1667, 0.2467], ["H", 0.3333, 0.5, 0.2467], ["H", 0.5, 0.8333, 0.2467], ["H", 0.5, 0.3333, 0.2467], ["H", 0.6667, 0.6667, 0.2467], ["H", 0.8333, 0.0, 0.2467], ["H", 0.6667, 0.1667, 0.2467], ["H", 0.8333, 0.5, 0.2467], ["H", 0.0, 0.8333, 0.2467], ["H", 0.0, 0.3333, 0.2467], ["O", 0.6849, 0.3582, 0.9628], ["Er", 0.9514, 0.1502, 0.9373], ["Er", 0.9132, 0.8312, 0.8764], ["Ca", 0.5179, 0.9511, 0.7505], ["Er", 0.8724, 0.0068, 0.6303], ["Ca", 0.664, 0.5137, 0.6381], ["O", 0.1724, 0.9455, 0.6716], ["O", 0.1601, 0.3191, 0.6702], ["Ca", 0.6924, 0.0787, 0.814], ["Ca", 0.7259, 0.7603, 0.8158], ["Er", 0.0671, 0.4217, 0.6399], ["O", 0.4849, 0.6095, 0.6653], ["O", 0.3581, 0.6934, 0.9634], ["O", 0.2652, 0.5243, 0.7876], ["O", 0.8506, 0.9661, 0.6742], ["Er", 0.0472, 0.418, 0.8139], ["O", 0.0325, 0.0207, 0.9092], ["O", 0.9934, 0.5198, 0.609], ["O", 0.5005, 0.9182, 0.843], ["Ca", 0.8228, 0.2956, 0.7557], ["Ca", 0.217, 0.186, 0.8802], ["O", 0.8204, 0.9782, 0.8487], ["N", 0.8069, 0.6353, 0.6783], ["Ca", 0.9457, 0.1863, 0.6983], ["Ca", 0.2796, 0.5217, 0.6977], ["Ca", 0.2805, 0.1622, 0.701], ["O", 0.0709, 0.7133, 0.7214], ["O", 0.4919, 0.4947, 0.963], ["O", 0.7393, 0.3774, 0.7211], ["O", 0.1318, 0.962, 0.852], ["O", 0.4251, 0.8443, 0.9027], ["O", 0.5994, 0.846, 0.7856], ["Ca", 0.2942, 0.8662, 0.8666], ["Ca", 0.4662, 0.7929, 0.637], ["Ca", 0.6808, 0.1906, 0.6361], ["O", 0.0292, 0.9983, 0.6075], ["O", 0.2549, 0.8388, 0.7844], ["N", 0.9589, 0.5339, 0.7877], ["Ca", 0.3358, 0.3594, 0.6395], ["Ca", 0.3697, 0.7569, 0.8103], ["O", 0.4946, 0.0325, 0.968], ["O", 0.8449, 0.3219, 0.842], ["O", 0.6908, 0.7404, 0.8939], ["O", 0.1918, 0.8535, 0.6092], ["N", 0.1184, 0.2856, 0.8481], ["Er", 0.0436, 0.7547, 0.8092], ["Er", 0.8882, 0.4876, 0.9363], ["O", 0.9327, 0.879, 0.7937], ["O", 0.6171, 0.1943, 0.7866], ["Ca", 0.952, 0.5424, 0.8682], ["O", 0.8668, 0.6808, 0.964], ["O", 0.3757, 0.4213, 0.7309], ["O", 0.574, 0.544, 0.797], ["Er", 0.1634, 0.2886, 0.7563], ["Er", 0.9111, 0.2129, 0.8713], ["O", 0.6895, 0.7312, 0.7321], ["Ca", 0.4505, 0.2718, 0.9431], ["O", 0.1528, 0.6609, 0.8405], ["O", 0.8114, 0.1584, 0.9669], ["N", 0.3981, 0.0606, 0.7258], ["Er", 0.4964, 0.6239, 0.7589], ["Er", 0.9289, 0.5153, 0.6966], ["Er", 0.3382, 0.0343, 0.6385], ["O", 0.9625, 0.6913, 0.9073], ["Ca", 0.9965, 0.8619, 0.7051], ["O", 0.1449, 0.3167, 0.9641], ["O", 0.751, 0.0504, 0.9083], ["O", 0.6706, 0.8441, 0.6105], ["Er", 0.6169, 0.882, 0.8779], ["Er", 0.074, 0.9043, 0.943], ["Er", 0.6835, 0.7539, 0.6873], ["O", 0.8572, 0.6621, 0.8422], ["O", 0.7396, 0.0824, 0.7302], ["O", 0.4857, 0.9832, 0.6646], ["Ca", 0.2908, 0.8479, 0.6977], ["O", 0.1404, 0.6097, 0.6686], ["O", 0.9664, 0.9948, 0.9666], ["O", 0.0601, 0.4162, 0.7298], ["O", 0.3728, 0.7164, 0.7327], ["O", 0.6652, 0.3461, 0.6091], ["O", 0.8335, 0.6753, 0.6094], ["O", 0.1617, 0.3315, 0.6088], ["Ca", 0.0185, 0.7212, 0.6393], ["O", 0.9504, 0.2015, 0.7879], ["O", 0.864, 0.3102, 0.6676], ["O", 0.3424, 0.1909, 0.6087], ["Ca", 0.8352, 0.9608, 0.7561], ["O", 0.4729, 0.2841, 0.6684], ["Er", 0.0527, 0.089, 0.8173], ["Ca", 0.3547, 0.4082, 0.817], ["Ca", 0.7184, 0.4292, 0.8053], ["Er", 0.5472, 0.9154, 0.9412], ["O", 0.3608, 0.3475, 0.9101], ["Ca", 0.3665, 0.0994, 0.7729], ["Er", 0.1492, 0.6336, 0.7545], ["O", 0.0312, 0.5156, 0.9669], ["O", 0.9558, 0.3745, 0.9061], ["O", 0.3115, 0.6378, 0.609], ["O", 0.8472, 0.178, 0.6097], ["O", 0.0571, 0.0934, 0.7282], ["O", 0.5012, 0.0065, 0.6092], ["Ca", 0.3021, 0.4902, 0.9356], ["Ca", 0.588, 0.4449, 0.7085], ["N", 0.2618, 0.0782, 0.9648], ["Ca", 0.6816, 0.6682, 0.9379], ["Ca", 0.6058, 0.1576, 0.6996], ["N", 0.2455, 0.2116, 0.7909], ["O", 0.6661, 0.8307, 0.9649]]}, "structure_after_r2scan": {"lattice_angstrom": [[9.228, 5.328, 0.0], [-9.228, 5.328, 0.0], [0.0, 0.0, 47.715]], "sites_fractional": [["Si", 1.0, 0.5011, 0.5756], ["Si", 0.1695, 0.8333, 0.5754], ["Si", 0.0075, 0.9992, 0.5745], ["Si", 0.1662, 0.3306, 0.5753], ["Si", 0.3305, 0.664, 0.5752], ["Si", 0.3325, 0.165, 0.5756], ["Si", 0.4992, 0.4999, 0.5662], ["Si", 0.6663, 0.8348, 0.575], ["Si", 0.4981, 0.9983, 0.5755], ["Si", 0.6697, 0.337, 0.5754], ["Si", 0.837, 0.6674, 0.5757], ["Si", 0.8367, 0.1681, 0.5753], ["C", 0.1665, 0.6661, 0.5615], ["C", 0.3344, 0.0008, 0.5615], ["C", 0.1693, 0.1675, 0.5612], ["C", 0.3315, 0.4981, 0.5608], ["C", 0.4997, 0.8324, 0.5618], ["C", 0.5004, 0.3324, 0.5615], ["C", 0.6685, 0.6683, 0.5619], ["C", 0.8361, 0.0001, 0.5623], ["C", 0.6678, 0.1672, 0.5627], ["C", 0.8341, 0.501, 0.5615], ["C", 0.0018, 0.8316, 0.5614], ["C", 0.0013, 0.3342, 0.5619], ["Si", 0.1664, 0.667, 0.5222], ["Si", 0.3329, 0.9997, 0.5221], ["Si", 0.1668, 0.1663, 0.5219], ["Si", 0.332, 0.4994, 0.5208], ["Si", 0.4996, 0.8337, 0.5222], ["Si", 0.4997, 0.3322, 0.521], ["Si", 0.6677, 0.6676, 0.521], ["Si", 0.8338, 0.0005, 0.5222], ["Si", 0.6674, 0.1669, 0.5224], ["Si", 0.8343, 0.5004, 0.5221], ["Si", 0.0008, 0.8325, 0.522], ["Si", 0.9998, 0.3331, 0.5222], ["C", 0.1667, 0.5, 0.5085], ["C", 0.3333, 0.8333, 0.5085], ["C", 0.1667, 1.0, 0.5085], ["C", 0.3333, 0.3333, 0.5085], ["C", 0.5, 0.6667, 0.5085], ["C", 0.5, 0.1667, 0.5085], ["C", 0.6667, 0.5, 0.5085], ["C", 0.8333, 0.8333, 0.5085], ["C", 0.6667, 1.0, 0.5085], ["C", 0.8333, 0.3333, 0.5085], ["C", 0.0, 0.6667, 0.5085], ["C", 0.0, 0.1667, 0.5085], ["Si", 0.1667, 0.5, 0.4688], ["Si", 0.3333, 0.8333, 0.4688], ["Si", 0.1667, 1.0, 0.4688], ["Si", 0.3333, 0.3333, 0.4688], ["Si", 0.5, 0.6667, 0.4688], ["Si", 0.5, 0.1667, 0.4688], ["Si", 0.6667, 0.5, 0.4688], ["Si", 0.8333, 0.8333, 0.4688], ["Si", 0.6667, 1.0, 0.4688], ["Si", 0.8333, 0.3333, 0.4688], ["Si", 0.0, 0.6667, 0.4688], ["Si", 0.0, 0.1667, 0.4688], ["C", 0.1667, 0.6667, 0.4556], ["C", 0.3333, 0.0, 0.4556], ["C", 0.1667, 0.1667, 0.4556], ["C", 0.3333, 0.5, 0.4556], ["C", 0.5, 0.8333, 0.4556], ["C", 0.5, 0.3333, 0.4556], ["C", 0.6667, 0.6667, 0.4556], ["C", 0.8333, 0.0, 0.4556], ["C", 0.6667, 0.1667, 0.4556], ["C", 0.8333, 0.5, 0.4556], ["C", 0.0, 0.8333, 0.4556], ["C", 0.0, 0.3333, 0.4556], ["Si", 0.1667, 0.6667, 0.416], ["Si", 0.3333, 0.0, 0.416], ["Si", 0.1667, 0.1667, 0.416], ["Si", 0.3333, 0.5, 0.416], ["Si", 0.5, 0.8333, 0.416], ["Si", 0.5, 0.3333, 0.416], ["Si", 0.6667, 0.6667, 0.416], ["Si", 0.8333, 0.0, 0.416], ["Si", 0.6667, 0.1667, 0.416], ["Si", 0.8333, 0.5, 0.416], ["Si", 0.0, 0.8333, 0.416], ["Si", 0.0, 0.3333, 0.416], ["C", 1.0, 0.5, 0.4029], ["C", 0.1667, 0.8333, 0.4029], ["C", 0.0, 0.0, 0.4029], ["C", 0.1667, 0.3333, 0.4029], ["C", 0.3333, 0.6667, 0.4029], ["C", 0.3333, 0.1667, 0.4029], ["C", 0.5, 0.5, 0.4029], ["C", 0.6667, 0.8333, 0.4029], ["C", 0.5, 1.0, 0.4029], ["C", 0.6667, 0.3333, 0.4029], ["C", 0.8333, 0.6667, 0.4029], ["C", 0.8333, 0.1667, 0.4029], ["Si", 1.0, 0.5, 0.3633], ["Si", 0.1667, 0.8333, 0.3633], ["Si", 0.0, 0.0, 0.3633], ["Si", 0.1667, 0.3333, 0.3633], ["Si", 0.3333, 0.6667, 0.3633], ["Si", 0.3333, 0.1667, 0.3633], ["Si", 0.5, 0.5, 0.3633], ["Si", 0.6667, 0.8333, 0.3633], ["Si", 0.5, 1.0, 0.3633], ["Si", 0.6667, 0.3333, 0.3633], ["Si", 0.8333, 0.6667, 0.3633], ["Si", 0.8333, 0.1667, 0.3633], ["C", 0.1667, 0.6667, 0.35], ["C", 0.3333, 0.0, 0.35], ["C", 0.1667, 0.1667, 0.35], ["C", 0.3333, 0.5, 0.35], ["C", 0.5, 0.8333, 0.35], ["C", 0.5, 0.3333, 0.35], ["C", 0.6667, 0.6667, 0.35], ["C", 0.8333, 0.0, 0.35], ["C", 0.6667, 0.1667, 0.35], ["C", 0.8333, 0.5, 0.35], ["C", 0.0, 0.8333, 0.35], ["C", 0.0, 0.3333, 0.35], ["H", 0.1667, 0.6667, 0.3276], ["H", 0.3333, 0.0, 0.3276], ["H", 0.1667, 0.1667, 0.3276], ["H", 0.3333, 0.5, 0.3276], ["H", 0.5, 0.8333, 0.3276], ["H", 0.5, 0.3333, 0.3276], ["H", 0.6667, 0.6667, 0.3276], ["H", 0.8333, 0.0, 0.3276], ["H", 0.6667, 0.1667, 0.3276], ["H", 0.8333, 0.5, 0.3276], ["H", 0.0, 0.8333, 0.3276], ["H", 0.0, 0.3333, 0.3276], ["Si", 0.0057, 0.5054, 0.9995], ["Si", 0.1785, 0.8557, 0.0016], ["Si", 0.9915, 0.9993, 0.0009], ["Si", 0.1585, 0.3264, 0.9983], ["Si", 0.3352, 0.6687, 0.9976], ["Si", 0.3077, 0.132, 0.0013], ["Si", 0.4907, 0.4916, 0.9975], ["Si", 0.6657, 0.8316, 0.9987], ["Si", 0.5021, 0.0064, 0.0007], ["Si", 0.6672, 0.3351, 0.9979], ["Si", 0.8378, 0.6673, 0.9997], ["Si", 0.8302, 0.1715, 0.9999], ["C", 0.1709, 0.6758, 0.0113], ["C", 0.3418, 0.999, 0.0179], ["C", 0.1598, 0.1628, 0.0134], ["C", 0.3285, 0.4973, 0.0113], ["C", 0.501, 0.8346, 0.012], ["C", 0.4903, 0.3225, 0.0096], ["C", 0.6641, 0.6615, 0.0111], ["C", 0.8275, 0.0008, 0.013], ["C", 0.6671, 0.1719, 0.0132], ["C", 0.8341, 0.5001, 0.0123], ["C", 0.9993, 0.8354, 0.0134], ["C", 0.9998, 0.3354, 0.013], ["Si", 0.168, 0.669, 0.052], ["Si", 0.3351, 0.9997, 0.0552], ["Si", 0.1657, 0.1665, 0.0529], ["Si", 0.3322, 0.4994, 0.0517], ["Si", 0.5001, 0.8336, 0.0521], ["Si", 0.4973, 0.3299, 0.0515], ["Si", 0.6657, 0.6654, 0.0518], ["Si", 0.8318, 0.0001, 0.0526], ["Si", 0.6668, 0.1679, 0.0526], ["Si", 0.8332, 0.4993, 0.0522], ["Si", 0.9996, 0.8331, 0.0529], ["Si", 0.0, 0.3336, 0.0524], ["C", 0.1667, 0.5, 0.0658], ["C", 0.3333, 0.8333, 0.0658], ["C", 0.1667, 1.0, 0.0658], ["C", 0.3333, 0.3333, 0.0658], ["C", 0.5, 0.6667, 0.0658], ["C", 0.5, 0.1667, 0.0658], ["C", 0.6667, 0.5, 0.0658], ["C", 0.8333, 0.8333, 0.0658], ["C", 0.6667, 1.0, 0.0658], ["C", 0.8333, 0.3333, 0.0658], ["C", 0.0, 0.6667, 0.0658], ["C", 0.0, 0.1667, 0.0658], ["Si", 0.1667, 0.5, 0.1055], ["Si", 0.3333, 0.8333, 0.1055], ["Si", 0.1667, 1.0, 0.1055], ["Si", 0.3333, 0.3333, 0.1055], ["Si", 0.5, 0.6667, 0.1055], ["Si", 0.5, 0.1667, 0.1055], ["Si", 0.6667, 0.5, 0.1055], ["Si", 0.8333, 0.8333, 0.1055], ["Si", 0.6667, 1.0, 0.1055], ["Si", 0.8333, 0.3333, 0.1055], ["Si", 0.0, 0.6667, 0.1055], ["Si", 0.0, 0.1667, 0.1055], ["C", 0.1667, 0.6667, 0.1188], ["C", 0.3333, 0.0, 0.1188], ["C", 0.1667, 0.1667, 0.1188], ["C", 0.3333, 0.5, 0.1188], ["C", 0.5, 0.8333, 0.1188], ["C", 0.5, 0.3333, 0.1188], ["C", 0.6667, 0.6667, 0.1188], ["C", 0.8333, 0.0, 0.1188], ["C", 0.6667, 0.1667, 0.1188], ["C", 0.8333, 0.5, 0.1188], ["C", 0.0, 0.8333, 0.1188], ["C", 0.0, 0.3333, 0.1188], ["Si", 0.1667, 0.6667, 0.1583], ["Si", 0.3333, 0.0, 0.1583], ["Si", 0.1667, 0.1667, 0.1583], ["Si", 0.3333, 0.5, 0.1583], ["Si", 0.5, 0.8333, 0.1583], ["Si", 0.5, 0.3333, 0.1583], ["Si", 0.6667, 0.6667, 0.1583], ["Si", 0.8333, 0.0, 0.1583], ["Si", 0.6667, 0.1667, 0.1583], ["Si", 0.8333, 0.5, 0.1583], ["Si", 0.0, 0.8333, 0.1583], ["Si", 0.0, 0.3333, 0.1583], ["C", 1.0, 0.5, 0.1714], ["C", 0.1667, 0.8333, 0.1714], ["C", 0.0, 0.0, 0.1714], ["C", 0.1667, 0.3333, 0.1714], ["C", 0.3333, 0.6667, 0.1714], ["C", 0.3333, 0.1667, 0.1714], ["C", 0.5, 0.5, 0.1714], ["C", 0.6667, 0.8333, 0.1714], ["C", 0.5, 1.0, 0.1714], ["C", 0.6667, 0.3333, 0.1714], ["C", 0.8333, 0.6667, 0.1714], ["C", 0.8333, 0.1667, 0.1714], ["Si", 1.0, 0.5, 0.2111], ["Si", 0.1667, 0.8333, 0.2111], ["Si", 0.0, 0.0, 0.2111], ["Si", 0.1667, 0.3333, 0.2111], ["Si", 0.3333, 0.6667, 0.2111], ["Si", 0.3333, 0.1667, 0.2111], ["Si", 0.5, 0.5, 0.2111], ["Si", 0.6667, 0.8333, 0.2111], ["Si", 0.5, 1.0, 0.2111], ["Si", 0.6667, 0.3333, 0.2111], ["Si", 0.8333, 0.6667, 0.2111], ["Si", 0.8333, 0.1667, 0.2111], ["C", 0.1667, 0.6667, 0.2243], ["C", 0.3333, 0.0, 0.2243], ["C", 0.1667, 0.1667, 0.2243], ["C", 0.3333, 0.5, 0.2243], ["C", 0.5, 0.8333, 0.2243], ["C", 0.5, 0.3333, 0.2243], ["C", 0.6667, 0.6667, 0.2243], ["C", 0.8333, 0.0, 0.2243], ["C", 0.6667, 0.1667, 0.2243], ["C", 0.8333, 0.5, 0.2243], ["C", 0.0, 0.8333, 0.2243], ["C", 0.0, 0.3333, 0.2243], ["H", 0.1667, 0.6667, 0.2467], ["H", 0.3333, 0.0, 0.2467], ["H", 0.1667, 0.1667, 0.2467], ["H", 0.3333, 0.5, 0.2467], ["H", 0.5, 0.8333, 0.2467], ["H", 0.5, 0.3333, 0.2467], ["H", 0.6667, 0.6667, 0.2467], ["H", 0.8333, 0.0, 0.2467], ["H", 0.6667, 0.1667, 0.2467], ["H", 0.8333, 0.5, 0.2467], ["H", 0.0, 0.8333, 0.2467], ["H", 0.0, 0.3333, 0.2467], ["O", 0.674, 0.3489, 0.9628], ["Er", 0.9231, 0.1157, 0.9366], ["Er", 0.8845, 0.756, 0.8773], ["Ca", 0.4806, 0.8714, 0.751], ["Er", 0.8608, 0.9917, 0.6319], ["Ca", 0.6565, 0.5092, 0.6369], ["O", 0.1468, 0.8866, 0.6722], ["O", 0.1121, 0.2522, 0.6684], ["Ca", 0.6608, 0.0041, 0.815], ["Ca", 0.6928, 0.6854, 0.8167], ["Er", 0.0324, 0.3686, 0.64], ["O", 0.4797, 0.5508, 0.6632], ["O", 0.3498, 0.6747, 0.9633], ["O", 0.2291, 0.4449, 0.788], ["O", 0.7947, 0.9068, 0.6727], ["Er", 0.0133, 0.3379, 0.8134], ["O", 0.9944, 0.9557, 0.9089], ["O", 0.9922, 0.4991, 0.6097], ["O", 0.4696, 0.8428, 0.8438], ["Ca", 0.7877, 0.2255, 0.7558], ["Ca", 0.1868, 0.1197, 0.8817], ["O", 0.7901, 0.9173, 0.849], ["N", 0.7876, 0.5841, 0.6792], ["Ca", 0.9086, 0.1199, 0.6995], ["Ca", 0.2327, 0.4456, 0.6999], ["Ca", 0.2521, 0.0916, 0.7042], ["O", 0.0397, 0.6389, 0.7227], ["O", 0.48, 0.4773, 0.9628], ["O", 0.7069, 0.3121, 0.7207], ["O", 0.0979, 0.8933, 0.8534], ["O", 0.4011, 0.7788, 0.9032], ["O", 0.5645, 0.7681, 0.7859], ["Ca", 0.2653, 0.7935, 0.8674], ["Ca", 0.4766, 0.7716, 0.638], ["Ca", 0.6608, 0.1767, 0.6357], ["O", 0.0219, 0.9992, 0.6084], ["O", 0.2202, 0.7587, 0.7851], ["N", 0.9275, 0.4594, 0.7885], ["Ca", 0.3076, 0.3072, 0.6425], ["Ca", 0.3353, 0.6783, 0.8114], ["O", 0.4951, 0.0221, 0.9666], ["O", 0.8187, 0.2471, 0.8427], ["O", 0.6643, 0.6805, 0.8931], ["O", 0.1767, 0.8379, 0.6094], ["N", 0.0909, 0.214, 0.8477], ["Er", 0.0109, 0.6762, 0.8097], ["Er", 0.8677, 0.4167, 0.9365], ["O", 0.9021, 0.8052, 0.7952], ["O", 0.5862, 0.1238, 0.788], ["Ca", 0.9194, 0.4688, 0.8676], ["O", 0.8611, 0.68, 0.9652], ["O", 0.3378, 0.3465, 0.7312], ["O", 0.5405, 0.4707, 0.797], ["Er", 0.1281, 0.2126, 0.7575], ["Er", 0.8879, 0.1415, 0.8709], ["O", 0.6506, 0.6577, 0.7326], ["Ca", 0.4316, 0.2385, 0.9473], ["O", 0.1213, 0.5925, 0.8408], ["O", 0.8239, 0.1819, 0.9657], ["N", 0.3628, 0.9827, 0.7273], ["Er", 0.4605, 0.5477, 0.7594], ["Er", 0.8948, 0.4538, 0.6964], ["Er", 0.3219, 0.9994, 0.6403], ["O", 0.9147, 0.6058, 0.9061], ["Ca", 0.9748, 0.7944, 0.7076], ["O", 0.1384, 0.3009, 0.9643], ["O", 0.7201, 0.9949, 0.9089], ["O", 0.6717, 0.8362, 0.6096], ["Er", 0.5948, 0.8244, 0.8791], ["Er", 0.0422, 0.8677, 0.945], ["Er", 0.6612, 0.6961, 0.6886], ["O", 0.8272, 0.5913, 0.8423], ["O", 0.7053, 0.0109, 0.7314], ["O", 0.4506, 0.9278, 0.6651], ["Ca", 0.2591, 0.7784, 0.6972], ["O", 0.106, 0.5441, 0.6701], ["O", 0.9691, 0.9913, 0.9667], ["O", 0.0282, 0.3424, 0.7312], ["O", 0.3355, 0.636, 0.734], ["O", 0.6615, 0.3432, 0.6092], ["O", 0.8312, 0.668, 0.6097], ["O", 0.1696, 0.3329, 0.6092], ["Ca", 0.0113, 0.684, 0.6393], ["O", 0.9206, 0.1291, 0.7882], ["O", 0.8354, 0.2556, 0.6682], ["O", 0.3416, 0.1713, 0.6097], ["Ca", 0.801, 0.8886, 0.7576], ["O", 0.4326, 0.2094, 0.6695], ["Er", 0.024, 0.0129, 0.8185], ["Ca", 0.3208, 0.3305, 0.8171], ["Ca", 0.6862, 0.3586, 0.8052], ["Er", 0.5154, 0.8732, 0.9417], ["O", 0.3225, 0.2779, 0.9135], ["Ca", 0.3333, 0.0216, 0.7746], ["Er", 0.1154, 0.5582, 0.7553], ["O", 0.0219, 0.5145, 0.9655], ["O", 0.9396, 0.3015, 0.9074], ["O", 0.3238, 0.6437, 0.6082], ["O", 0.843, 0.1678, 0.6106], ["O", 0.0202, 0.0232, 0.7288], ["O", 0.4934, 0.9937, 0.6097], ["Ca", 0.2895, 0.46, 0.9348], ["Ca", 0.5574, 0.3835, 0.7076], ["N", 0.2272, 0.9994, 0.9721], ["Ca", 0.6739, 0.6418, 0.9389], ["Ca", 0.5716, 0.0869, 0.7008], ["N", 0.2097, 0.1332, 0.7912], ["O", 0.6651, 0.8269, 0.9639]]}, "definitions": "The barrier for holes is the channel's valence edge less the insulator's, and that for electrons is the insulator's conduction edge less the channel's. By our own rule, the glass's valence edge passes over one filled level for every 20 anions, which in oxides usually puts it 0.2 to 0.7 eV under the highest, and with nitrogen can put it further. Its conduction edge passes over up to as many empty levels that are spread over fewer than ten atoms.", "run_times": ["r²SCAN and HSE06 on the channel's crystal in our DFT code (8 atoms): 8 s on 16 vCPUs (Intel Xeon).", "melt, quench and vibrations of the glass with PET-MAD, 6 runs (107 atoms): 1,813 to 2,863 s each on 4 vCPUs (AMD EPYC).", "r²SCAN relaxation of the glass in our DFT code, 6 runs (107 atoms): 202 to 1,010 s each on 16 vCPUs (Intel Xeon).", "levels of the glass in our DFT code, once with HSE06 and twice with dielectric-dependent PBE0, 6 runs (107 atoms): 439 to 686 s each on 16 vCPUs (AMD EPYC, Intel Xeon).", "melt and quench of the insulator on the channel with PET-MAD, 10 runs (276 atoms): 507 to 1,521 s each on 16 vCPUs (AMD EPYC, Intel Xeon).", "r²SCAN relaxation of the stack in our DFT code, 10 runs (372 atoms): 309 to 930 s each on 16 vCPUs (AMD EPYC, Intel Xeon)."]}